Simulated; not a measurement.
{"series": "Guests as interstitials at the (114)[1-10] symmetric tilt boundary of WSi2 (C11b)", "what_changes": "the guest", "about": "These values are gathered from the members' own records, and the series may have further members that aren't given here. A pair of members is compared in the methods that have both. The methods disagree on it if two put it in opposite orders, each by more than any stated margin, and it's otherwise too close to tell if one is within that margin. Signs are counted likewise. A percentage is null where the mean size is within the margin. Agreement between methods doesn't show that they're right.", "quantities": [{"quantity": "segregation energy, in eV: the guest's lowest form at the boundary less its lowest in the bulk, so negative where it's bound", "methods_and_checks": ["r²SCAN relaxations, from a learned potential's search, with the other methods as single points on those structures, scaled to their own lattices. They're at 0 K, with one guest in a small periodic cell. A guest is kept to its named sort of site, in the bulk too, though it may prefer another. In our tests on 6 cases in conducting compounds, twice the area moved the lowest segregation energy by 0.03 eV on average (3% of the mean size, and at most 0.05 eV), and the change in the work of separation by 0.02 eV on average (2% of the mean size, and at most 0.03 eV). Harder searches on other potentials found a form over 0.05 eV lower, in the bulk or at the boundary, in 1 of 20 random cases, and on the faces in 1 of 20. The wider cells were of NiAl, RuAl and TiN, the searches were in those, ZrN and TaN, and neither had a silicide or an antisite. An added guest in a conducting compound has many forms. The perfect crystal's energy, from which a segregation energy counts, is corrected to a cell of 432 sites, by a method's own change there, or else by that of r²SCAN (or RPBE, for RPBE+D4). In MoSi2 and WSi2 a defect's energy can converge slowly with the cell's size. So a weak binding's sign may differ at a lower coverage. Too few measurements could be compared to pass or fail our segregation energies in conducting compounds. Against the only one, a loosely measured free energy in NiAl, r²SCAN bound the guest too strongly, by 438% of the measured size."], "members": [{"member": "H as an interstitial", "r²SCAN": -0.99, "PBEsol": -1.01, "RPBE": -0.97}, {"member": "B as an interstitial", "r²SCAN": -1.85, "PBEsol": -1.87, "RPBE": -1.79}, {"member": "C as an interstitial", "r²SCAN": -2.94, "PBEsol": -2.73, "RPBE": -2.53}, {"member": "N as an interstitial", "r²SCAN": -2.56, "PBEsol": -2.25, "RPBE": -2.11}, {"member": "O as an interstitial", "r²SCAN": -2.87, "PBEsol": -2.46, "RPBE": -2.48}, {"member": "F as an interstitial", "r²SCAN": -3.49, "PBEsol": -3.3, "RPBE": -3.29}], "agreement": {"margin": 0.05, "all methods": {"on_each_member's_sign": {"agree": 6, "disagree": 0}, "on_each_pair's_order": {"agree": 14, "disagree": 0, "too_close_to_tell": 1}}, "PBEsol against r²SCAN": {"on_each_member's_sign": {"agree": 6, "disagree": 0}, "on_each_pair's_order": {"agree": 15, "disagree": 0}, "mean_difference": 0.18, "mean_absolute_difference_as_percent_of_the_mean_size": 7.9, "mean_absolute_difference_in_changes_between_members_as_percent_of_their_mean_size": 19.7}, "RPBE against r²SCAN": {"on_each_member's_sign": {"agree": 6, "disagree": 0}, "on_each_pair's_order": {"agree": 14, "disagree": 0, "too_close_to_tell": 1}, "mean_difference": 0.255, "mean_absolute_difference_as_percent_of_the_mean_size": 10.4, "mean_absolute_difference_in_changes_between_members_as_percent_of_their_mean_size": 21.1}}}, {"quantity": "change in the ideal work of separation, in eV for each guest, when the boundary is parted into two free faces, with the guest in its lowest form on or just under either face", "methods_and_checks": ["r²SCAN relaxations, from a learned potential's search, with the other methods as single points on those structures, scaled to their own lattices. They're at 0 K, with one guest in a small periodic cell. A guest is kept to its named sort of site, in the bulk too, though it may prefer another. In our tests on 6 cases in conducting compounds, twice the area moved the lowest segregation energy by 0.03 eV on average (3% of the mean size, and at most 0.05 eV), and the change in the work of separation by 0.02 eV on average (2% of the mean size, and at most 0.03 eV). Harder searches on other potentials found a form over 0.05 eV lower, in the bulk or at the boundary, in 1 of 20 random cases, and on the faces in 1 of 20. The wider cells were of NiAl, RuAl and TiN, the searches were in those, ZrN and TaN, and neither had a silicide or an antisite. An added guest in a conducting compound has many forms. Too few measurements could be compared to pass or fail our changes to cohesion in conducting compounds. r²SCAN had the right sign for 0 of 2 guests that mechanical tests find to strengthen NiAl's boundaries, or for 2 of 2 with the guest left where the cut finds it. No other compound was checked."], "members": [{"member": "H as an interstitial", "r²SCAN": -0.97, "PBEsol": -0.79, "RPBE": -0.89}, {"member": "B as an interstitial", "r²SCAN": -1.06, "PBEsol": -1.07, "RPBE": -0.99}, {"member": "C as an interstitial", "r²SCAN": -1.84, "PBEsol": -1.91, "RPBE": -1.78}, {"member": "N as an interstitial", "r²SCAN": -1.72, "PBEsol": -1.9, "RPBE": -1.74}, {"member": "O as an interstitial", "r²SCAN": -2.32, "PBEsol": -2.54, "RPBE": -2.52}, {"member": "F as an interstitial", "note": "In a form that counts on the faces, the pushed Si atom lies 4.9 Å from the guest. So they're nearly two separate defects, which may gain more by parting further than was allowed.", "r²SCAN": -3.9, "PBEsol": -4.19, "RPBE": -4.09}], "agreement": {"margin": 0.05, "all methods": {"on_each_member's_sign": {"agree": 6, "disagree": 0}, "on_each_pair's_order": {"agree": 14, "disagree": 0, "too_close_to_tell": 1}}, "PBEsol against r²SCAN": {"on_each_member's_sign": {"agree": 6, "disagree": 0}, "on_each_pair's_order": {"agree": 14, "disagree": 0, "too_close_to_tell": 1}, "mean_difference": -0.0983, "mean_absolute_difference_as_percent_of_the_mean_size": 8.0, "mean_absolute_difference_in_changes_between_members_as_percent_of_their_mean_size": 16.7}, "RPBE against r²SCAN": {"on_each_member's_sign": {"agree": 6, "disagree": 0}, "on_each_pair's_order": {"agree": 14, "disagree": 0, "too_close_to_tell": 1}, "mean_difference": -0.0333, "mean_absolute_difference_as_percent_of_the_mean_size": 5.2, "mean_absolute_difference_in_changes_between_members_as_percent_of_their_mean_size": 12.2}}}]}